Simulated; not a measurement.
{"material": "YAu on Si(111)", "family": "metallic compounds on silicon and germanium", "design": {"semiconductor": "Si", "face": "(111)", "contact": "YAu"}, "name": "YAu on Si(111)", "semiconductor": "Si", "semiconductor_face": "(111)", "contact": "YAu", "contact_structure": "relaxed from COD 1510318", "contact_space_group": "Pm-3m", "spin": "none, so any magnetic order is left out", "terminating_element": null, "segregated_element": null, "method": "Periodic cells of alternating semiconductor and contact, each with two interfaces and its own orientation of the contact, which takes the strain. The learned potential PET-MAD chose each cell's endings and arrangement. Our DFT code then relaxed all but the semiconductor's middle in r²SCAN (PAW, 480 eV). A barrier joins r²SCAN's Fermi level to the bulk's HSE06 band edges through the electrostatic potential in that middle, with spin–orbit coupling in the valence edge. It and the interface energy are means of the cell's two interfaces. The interface energy is against the bulk semiconductor and the strained contact, whose strain energy is the learned potential's, at the chemical potentials given, which are in the middle of any range that is left free, and against the pure element for any added atoms. That with no reservoir has each cell at the potentials that favour it least, of those that the two crystals allow. A relaxation has settled once its forces are under 0.12 eV/Å and the next step promises under 0.03 eV, or once they are under 0.35 eV/Å and two steps have gained under 0.03 eV.", "check_against_measurements": {"summary": "This method failed its comparison with measurements on such contacts. Against published barriers of 12 compound contacts on Si and Ge, half of them sputtered nitrides and most with one reading, it was 0.30 eV off (root mean square). The difference between two contacts was 0.36 eV off, which is worse than the 0.26 eV of predicting none, and had the right sign in only 7 of 18 pairs that differ by 0.2 eV or more. Three of the nitrides, including the worst miss, had an amorphous layer at the interface, which the calculation lacks, but it fails without them too. SiGe and interface energies are unchecked. So these values are this method's, and aren't known to be a real contact's.", "properties": {}}, "notes": ["every interface is clean and at 0 K; the search lets the outer 3 to 4 Å of each crystal mix, which for a reactive metal can take up most or all of the contact, as that may be only 11 Å thick", "the search is short and can miss the lowest arrangement, and the barriers have no image lowering or band bending", "the k-mesh is shifted to leave out the zone's centre, so states at a band's very edge aren't sampled; a negative barrier means that the Fermi level lies in the band, and its size is rough", "VASP supplied the band edges' small steps from the k-mesh to the true extrema, and the spin–orbit shift"], "electron_barrier_eV": 0.34, "hole_barrier_eV": 0.78, "hse06_band_gap_eV": 1.12, "interface_energy_J_per_m2": 0.61, "interface_energy_with_no_reservoir_J_per_m2": 0.69, "values_are": "means over the cells", "cells_without_a_result": 0, "barrier_standard_error_eV": 0.1, "barrier_standard_error_is": "from the 0.14 eV by which such a contact's cells usually scatter", "chemical_potentials_against_the_elements_eV": {"Si": 0.0, "Y": -0.94, "Au": -0.94}, "cells": [{"contact_face": "(111)", "contact_strains_percent": [0.4, 0.4], "area_angstrom2": 89.7, "formula": "Au24Si112Y26", "electron_barrier_eV": 0.25, "hole_barrier_eV": 0.87, "interface_energy_J_per_m2": 0.59, "k_mesh": [4, 4, 1], "largest_force_eV_per_angstrom": 0.056, "relaxation_settled": true, "thickest_mixed_layer_angstrom": 0.0, "contact_atoms": 50, "contact_atoms_over_3.6_angstrom_from_the_semiconductors": 34, "structure_from_the_learned_potential": {"lattice_angstrom": [[-1.923, 9.993, 0.0], [-7.693, -6.662, 0.0], [0.974, -3.887, 38.352]], "species": ["Au", "Au", "Au", "Au", "Y", "Y", "Y", "Au", "Au", "Au", "Y", "Y", "Au", "Y", "Y", "Si", "Si", "Si", "Si", "Si", "Si", "Si", "Si", "Si", "Si", "Si", "Si", "Si", "Si", "Si", "Si", "Si", "Si", "Si", "Si", "Si", "Si", "Si", "Si", "Si", "Si", "Si", "Si", "Si", "Si", "Si", "Si", "Si", "Si", "Si", "Si", "Si", "Si", "Si", "Si", "Si", "Si", "Si", "Si", "Si", "Si", "Si", "Si", "Si", "Si", "Si", "Si", "Si", "Si", "Si", "Si", "Si", "Si", "Si", "Si", "Si", "Si", "Si", "Si", "Si", "Si", "Si", "Si", "Si", "Si", "Si", "Si", "Si", "Si", "Si", "Si", "Si", "Si", "Si", "Si", "Si", "Si", "Si", "Si", "Si", "Si", "Si", "Si", "Si", "Si", "Si", "Si", "Si", "Si", "Si", "Si", "Si", "Si", "Si", "Si", "Si", "Si", "Si", "Si", "Si", "Si", "Si", "Si", "Si", "Si", "Si", "Si", "Y", "Y", "Y", "Au", "Y", "Au", "Au", "Au", "Y", "Y", "Y", "Au", "Au", "Au", "Au", "Y", "Y", "Y", "Y", "Au", "Au", "Au", "Au", "Y", "Y", "Y", "Y", "Au", "Au", "Au", "Au", "Y", "Y", "Y", "Y"], "cartesian_positions_angstrom": [[-4.573, -3.809, -16.285], [-2.172, 4.532, -16.28], [-0.969, -0.788, -16.389], [-5.775, 1.109, -15.891], [-4.803, 4.11, -14.872], [-3.646, -1.25, -14.915], [-8.876, 0.443, -14.908], [-6.525, -1.372, -14.025], [-3.226, 1.682, -14.082], [-7.545, 2.999, -14.069], [-0.698, 0.26, -13.602], [-1.337, 3.804, -13.563], [-3.867, 6.657, -13.531], [-5.646, -4.071, -13.564], [-5.756, 1.112, -12.873], [-2.005, -1.248, -11.529], [-1.984, 5.7, -11.513], [-5.592, 5.542, -11.513], [-3.663, 2.274, -11.5], [-5.8, -1.281, -11.485], [-7.811, 2.343, -11.498], [-7.685, -4.449, -11.394], [-5.726, 3.342, -10.666], [-7.707, 0.026, -10.662], [-3.84, -0.031, -10.668], [-0.129, -0.024, -10.571], [-1.857, 3.46, -10.563], [-5.674, -3.442, -10.562], [-3.834, 6.666, -10.466], [-3.863, 0.005, -8.292], [-5.751, 3.308, -8.29], [-7.671, 0.02, -8.287], [-0.031, -0.01, -8.224], [-1.907, 3.364, -8.219], [-5.74, -3.36, -8.219], [-3.842, 6.664, -8.152], [-5.762, 1.109, -7.47], [-7.682, 4.405, -7.474], [-7.663, -2.2, -7.473], [-1.947, 1.119, -7.473], [-3.844, -2.2, -7.451], [-3.856, 4.431, -7.449], [-1.899, 7.762, -7.45], [-7.693, -2.221, -5.104], [-1.923, 7.773, -5.104], [-5.77, 1.11, -5.104], [-7.693, 4.442, -5.104], [-1.923, 1.11, -5.104], [-3.846, 4.442, -5.104], [-3.846, -2.221, -5.104], [-5.77, -1.11, -4.318], [-7.693, 2.221, -4.318], [-3.846, 2.221, -4.318], [-5.77, 5.552, -4.318], [-7.693, -4.442, -4.318], [-1.923, 5.552, -4.318], [-1.923, -1.11, -4.318], [-5.77, -1.11, -1.963], [-7.693, 2.221, -1.963], [-3.846, 2.221, -1.963], [-5.77, 5.552, -1.963], [-7.693, -4.442, -1.963], [-1.923, 5.552, -1.963], [-1.923, -1.11, -1.963], [-3.846, 0.0, -1.178], [-5.77, 3.331, -1.178], [-1.923, 3.331, -1.178], [-3.846, 6.662, -1.178], [-5.77, -3.331, -1.178], [-7.693, 0.0, -1.178], [-1.923, 9.993, -1.178], [-3.846, 0.0, 1.178], [-5.77, 3.331, 1.178], [-1.923, 3.331, 1.178], [-3.846, 6.662, 1.178], [-5.77, -3.331, 1.178], [-7.693, 0.0, 1.178], [-1.923, 9.993, 1.178], [-1.923, 1.11, 1.963], [-3.846, 4.442, 1.963], [-7.693, -2.221, 1.963], [-1.923, 7.773, 1.963], [-3.846, -2.221, 1.963], [-5.77, 1.11, 1.963], [-7.693, 4.442, 1.963], [-1.923, 1.11, 4.318], [-3.846, 4.442, 4.318], [-7.693, -2.221, 4.318], [-1.923, 7.773, 4.318], [-3.846, -2.221, 4.318], [-5.77, 1.11, 4.318], [-7.693, 4.442, 4.318], [-7.693, -4.442, 5.104], [-1.923, 5.552, 5.104], [-5.77, -1.11, 5.104], [-7.693, 2.221, 5.104], [-1.923, -1.11, 5.104], [-3.846, 2.221, 5.104], [-5.77, 5.552, 5.104], [-3.833, 2.23, 7.448], [-1.926, -1.134, 7.451], [-5.79, -1.104, 7.45], [-5.746, 5.54, 7.474], [-7.722, 2.195, 7.473], [-1.93, 5.552, 7.47], [-7.705, -4.412, 7.474], [-3.85, -0.0, 8.15], [-5.742, -3.324, 8.219], [-5.785, 3.294, 8.216], [-0.029, 0.024, 8.218], [-1.938, 3.353, 8.287], [-3.83, 6.655, 8.292], [-7.712, -0.025, 8.287], [-3.859, 0.007, 10.465], [-5.64, -3.313, 10.565], [-5.838, 3.196, 10.561], [-0.095, 0.108, 10.564], [-1.966, 3.314, 10.664], [-3.856, 6.688, 10.672], [-7.679, -0.03, 10.663], [-7.7, 4.442, 11.391], [-4.033, 4.379, 11.496], [-3.768, -2.078, 11.511], [-1.894, 7.934, 11.486], [-7.575, -2.352, 11.494], [-2.097, 1.116, 11.522], [-5.713, 0.957, 11.521], [-1.937, 5.532, 12.876], [-5.064, -3.588, 13.595], [-7.809, -5.942, 13.564], [-3.845, -0.159, 13.554], [-6.361, 2.852, 13.57], [-4.466, 4.961, 14.083], [-8.854, 1.349, 14.034], [-7.844, -3.028, 14.065], [-2.901, 2.497, 14.831], [-6.525, -0.472, 14.92], [-4.015, 7.86, 14.948], [-1.921, 5.482, 15.889], [-5.518, 2.091, 16.273], [-1.197, 0.443, 16.282], [-4.804, -2.587, 16.398], [-4.962, 4.988, 16.962], [-8.551, 1.822, 16.87], [-3.852, -0.042, 17.33], [-7.598, -3.486, 16.94], [-3.756, 7.755, 18.01], [-7.662, 4.468, 18.466], [-2.875, 2.8, 17.9], [-6.792, -0.589, 17.993], [-5.801, 2.202, 19.175], [-1.915, 5.529, 18.944], [-4.804, -2.8, 19.407], [-0.912, 0.526, 19.177], [-4.885, 4.974, 20.363], [-8.671, 1.589, 19.898], [-3.836, -0.072, 20.431], [-7.62, -3.335, 20.371], [-6.815, -0.448, 21.407], [-2.864, 2.774, 21.003], [-7.778, 4.248, 21.497], [-3.679, 7.731, 21.39]]}, "structure_relaxed_in_r2scan": {"lattice_angstrom": [[-1.923, 9.993, 0.0], [-7.693, -6.662, 0.0], [0.958, -3.899, 38.346]], "species": ["Au", "Au", "Au", "Au", "Y", "Y", "Y", "Au", "Au", "Au", "Y", "Y", "Au", "Y", "Y", "Si", "Si", "Si", "Si", "Si", "Si", "Si", "Si", "Si", "Si", "Si", "Si", "Si", "Si", "Si", "Si", "Si", "Si", "Si", "Si", "Si", "Si", "Si", "Si", "Si", "Si", "Si", "Si", "Si", "Si", "Si", "Si", "Si", "Si", "Si", "Si", "Si", "Si", "Si", "Si", "Si", "Si", "Si", "Si", "Si", "Si", "Si", "Si", "Si", "Si", "Si", "Si", "Si", "Si", "Si", "Si", "Si", "Si", "Si", "Si", "Si", "Si", "Si", "Si", "Si", "Si", "Si", "Si", "Si", "Si", "Si", "Si", "Si", "Si", "Si", "Si", "Si", "Si", "Si", "Si", "Si", "Si", "Si", "Si", "Si", "Si", "Si", "Si", "Si", "Si", "Si", "Si", "Si", "Si", "Si", "Si", "Si", "Si", "Si", "Si", "Si", "Si", "Si", "Si", "Si", "Si", "Si", "Si", "Si", "Si", "Si", "Si", "Y", "Y", "Y", "Au", "Y", "Au", "Au", "Au", "Y", "Y", "Y", "Au", "Au", "Au", "Au", "Y", "Y", "Y", "Y", "Au", "Au", "Au", "Au", "Y", "Y", "Y", "Y", "Au", "Au", "Au", "Au", "Y", "Y", "Y", "Y"], "cartesian_positions_angstrom": [[-4.574, -3.774, -16.285], [-2.2, 4.534, -16.264], [-0.944, -0.812, -16.386], [-5.76, 1.166, -15.89], [-4.815, 4.133, -14.868], [-3.634, -1.226, -14.955], [-8.839, 0.437, -14.962], [-6.546, -1.366, -14.05], [-3.228, 1.67, -14.084], [-7.523, 3.016, -14.066], [-0.683, 0.215, -13.606], [-1.375, 3.809, -13.545], [-3.801, 6.711, -13.538], [-5.637, -4.04, -13.564], [-5.755, 1.1, -12.87], [-2.034, -1.247, -11.533], [-1.979, 5.717, -11.515], [-5.597, 5.509, -11.527], [-3.663, 2.262, -11.492], [-5.826, -1.289, -11.477], [-7.809, 2.352, -11.496], [-7.697, -4.456, -11.41], [-5.726, 3.329, -10.655], [-7.712, 0.031, -10.655], [-3.855, -0.039, -10.661], [-0.139, -0.033, -10.578], [-1.867, 3.458, -10.563], [-5.68, -3.455, -10.572], [-3.848, 6.659, -10.482], [-3.867, -0.002, -8.289], [-5.755, 3.308, -8.285], [-7.68, 0.02, -8.285], [-0.031, -0.009, -8.228], [-1.909, 3.36, -8.22], [-5.746, -3.362, -8.225], [-3.846, 6.66, -8.164], [-5.766, 1.108, -7.463], [-7.683, 4.408, -7.472], [-7.667, -2.201, -7.472], [-1.949, 1.114, -7.472], [-3.845, -2.208, -7.451], [-3.856, 4.431, -7.45], [-1.909, 7.764, -7.45], [-7.693, -2.221, -5.104], [-1.923, 7.773, -5.104], [-5.77, 1.11, -5.104], [-7.693, 4.442, -5.104], [-1.923, 1.11, -5.104], [-3.846, 4.442, -5.104], [-3.846, -2.221, -5.104], [-5.77, -1.11, -4.318], [-7.693, 2.221, -4.318], [-3.846, 2.221, -4.318], [-5.77, 5.552, -4.318], [-7.693, -4.442, -4.318], [-1.923, 5.552, -4.318], [-1.923, -1.11, -4.318], [-5.77, -1.11, -1.963], [-7.693, 2.221, -1.963], [-3.846, 2.221, -1.963], [-5.77, 5.552, -1.963], [-7.693, -4.442, -1.963], [-1.923, 5.552, -1.963], [-1.923, -1.11, -1.963], [-3.846, 0.0, -1.178], [-5.77, 3.331, -1.178], [-1.923, 3.331, -1.178], [-3.846, 6.662, -1.178], [-5.77, -3.331, -1.178], [-7.693, 0.0, -1.178], [-1.923, 9.993, -1.178], [-3.846, 0.0, 1.178], [-5.77, 3.331, 1.178], [-1.923, 3.331, 1.178], [-3.846, 6.662, 1.178], [-5.77, -3.331, 1.178], [-7.693, 0.0, 1.178], [-1.923, 9.993, 1.178], [-1.923, 1.11, 1.963], [-3.846, 4.442, 1.963], [-7.693, -2.221, 1.963], [-1.923, 7.773, 1.963], [-3.846, -2.221, 1.963], [-5.77, 1.11, 1.963], [-7.693, 4.442, 1.963], [-1.923, 1.11, 4.318], [-3.846, 4.442, 4.318], [-7.693, -2.221, 4.318], [-1.923, 7.773, 4.318], [-3.846, -2.221, 4.318], [-5.77, 1.11, 4.318], [-7.693, 4.442, 4.318], [-7.693, -4.442, 5.104], [-1.923, 5.552, 5.104], [-5.77, -1.11, 5.104], [-7.693, 2.221, 5.104], [-1.923, -1.11, 5.104], [-3.846, 2.221, 5.104], [-5.77, 5.552, 5.104], [-3.837, 2.228, 7.449], [-1.925, -1.126, 7.452], [-5.783, -1.104, 7.451], [-5.744, 5.545, 7.472], [-7.719, 2.198, 7.472], [-1.927, 5.552, 7.463], [-7.703, -4.411, 7.472], [-3.846, 0.001, 8.167], [-5.739, -3.326, 8.226], [-5.784, 3.299, 8.218], [-0.023, 0.027, 8.225], [-1.938, 3.352, 8.283], [-3.826, 6.661, 8.291], [-7.706, -0.024, 8.284], [-3.842, 0.007, 10.486], [-5.634, -3.305, 10.576], [-5.828, 3.195, 10.562], [-0.088, 0.118, 10.573], [-1.968, 3.328, 10.652], [-3.84, 6.695, 10.665], [-7.675, -0.038, 10.653], [-7.686, 4.448, 11.409], [-4.033, 4.39, 11.493], [-3.742, -2.087, 11.523], [-1.868, 7.943, 11.478], [-7.578, -2.358, 11.493], [-2.089, 1.151, 11.532], [-5.716, 0.937, 11.518], [-1.938, 5.547, 12.87], [-5.079, -3.553, 13.606], [-7.82, -5.978, 13.564], [-3.899, -0.172, 13.561], [-6.326, 2.839, 13.548], [-4.461, 4.962, 14.088], [-8.836, 1.344, 14.058], [-7.861, -3.04, 14.059], [-2.876, 2.476, 14.837], [-6.56, -0.464, 14.972], [-4.032, 7.84, 14.992], [-1.935, 5.43, 15.889], [-5.484, 2.101, 16.258], [-1.187, 0.414, 16.282], [-4.82, -2.553, 16.39], [-4.995, 4.999, 16.957], [-8.548, 1.828, 16.913], [-3.85, -0.028, 17.324], [-7.591, -3.51, 16.935], [-3.792, 7.741, 18.057], [-7.675, 4.472, 18.444], [-2.888, 2.838, 17.892], [-6.805, -0.616, 18.034], [-5.808, 2.2, 19.165], [-1.931, 5.528, 18.95], [-4.793, -2.798, 19.392], [-0.916, 0.532, 19.181], [-4.86, 4.99, 20.317], [-8.667, 1.589, 19.908], [-3.833, -0.11, 20.435], [-7.61, -3.314, 20.323], [-6.829, -0.426, 21.405], [-2.878, 2.762, 21.008], [-7.79, 4.243, 21.443], [-3.655, 7.72, 21.396]]}}, {"contact_face": "(111)", "contact_strains_percent": [0.4, 0.4], "area_angstrom2": 89.7, "formula": "Au24Si113Y24", "electron_barrier_eV": 0.43, "hole_barrier_eV": 0.69, "interface_energy_J_per_m2": 0.63, "k_mesh": [4, 4, 1], "largest_force_eV_per_angstrom": 0.061, "relaxation_settled": true, "thickest_mixed_layer_angstrom": 0.7, "contact_atoms": 48, "contact_atoms_over_3.6_angstrom_from_the_semiconductors": 28, "structure_from_the_learned_potential": {"lattice_angstrom": [[-1.923, 9.993, 0.0], [-7.693, -6.662, 0.0], [2.837, 8.528, 37.953]], "species": ["Au", "Au", "Au", "Au", "Y", "Y", "Y", "Au", "Au", "Au", "Au", "Y", "Y", "Y", "Si", "Si", "Si", "Si", "Si", "Si", "Si", "Si", "Si", "Si", "Si", "Si", "Si", "Si", "Si", "Si", "Si", "Si", "Si", "Si", "Si", "Si", "Si", "Si", "Si", "Si", "Si", "Si", "Si", "Si", "Si", "Si", "Si", "Si", "Si", "Si", "Si", "Si", "Si", "Si", "Si", "Si", "Si", "Si", "Si", "Si", "Si", "Si", "Si", "Si", "Si", "Si", "Si", "Si", "Si", "Si", "Si", "Si", "Si", "Si", "Si", "Si", "Si", "Si", "Si", "Si", "Si", "Si", "Si", "Si", "Si", "Si", "Si", "Si", "Si", "Si", "Si", "Si", "Si", "Si", "Si", "Si", "Si", "Si", "Si", "Si", "Si", "Si", "Si", "Si", "Si", "Si", "Si", "Si", "Si", "Si", "Si", "Si", "Si", "Si", "Si", "Si", "Si", "Si", "Si", "Si", "Si", "Si", "Si", "Si", "Si", "Si", "Y", "Y", "Si", "Au", "Au", "Au", "Y", "Au", "Y", "Y", "Y", "Au", "Au", "Au", "Au", "Y", "Y", "Y", "Y", "Au", "Au", "Au", "Au", "Y", "Y", "Y", "Y", "Au", "Au", "Au", "Au", "Y", "Y", "Y", "Y"], "cartesian_positions_angstrom": [[-1.838, -0.635, -16.074], [-2.895, 4.598, -15.962], [-7.029, 1.045, -16.015], [-5.81, -3.716, -15.77], [-7.793, -1.638, -14.643], [-8.808, 3.133, -14.597], [-4.884, 7.01, -14.579], [-6.334, 4.561, -13.808], [-8.032, -4.362, -13.871], [-5.055, -1.179, -13.874], [-2.005, 6.984, -13.823], [-2.665, 0.651, -13.606], [-3.513, 4.175, -13.138], [-5.988, 1.501, -13.268], [-1.879, -1.199, -11.554], [-5.767, 5.571, -11.524], [-7.856, 2.333, -11.462], [-5.764, -1.123, -11.479], [-1.8, 5.662, -11.481], [-7.723, -4.452, -11.461], [-3.844, 2.131, -11.24], [-5.783, -3.346, -10.655], [-3.818, 6.624, -10.649], [-7.628, 0.088, -10.606], [-3.814, -0.123, -10.568], [-5.818, 3.361, -10.608], [-0.107, 0.031, -10.562], [-1.885, 3.374, -10.579], [-5.763, -3.334, -8.28], [-3.84, 6.649, -8.271], [-7.662, 0.021, -8.245], [-5.765, 3.324, -8.241], [-3.819, -0.017, -8.218], [-1.935, 9.994, -8.218], [-1.928, 3.361, -8.227], [-7.676, -2.211, -7.471], [-7.69, 4.442, -7.469], [-3.838, -2.24, -7.464], [-1.919, 7.764, -7.469], [-1.917, 1.128, -7.454], [-5.745, 1.11, -7.458], [-3.854, 4.449, -7.458], [-7.693, -2.221, -5.104], [-1.923, 7.773, -5.104], [-5.77, 1.11, -5.104], [-7.693, 4.442, -5.104], [-1.923, 1.11, -5.104], [-3.846, 4.442, -5.104], [-3.846, -2.221, -5.104], [-5.77, -1.11, -4.318], [-7.693, 2.221, -4.318], [-3.846, 2.221, -4.318], [-5.77, 5.552, -4.318], [-7.693, -4.442, -4.318], [-1.923, 5.552, -4.318], [-1.923, -1.11, -4.318], [-5.77, -1.11, -1.963], [-7.693, 2.221, -1.963], [-3.846, 2.221, -1.963], [-5.77, 5.552, -1.963], [-7.693, -4.442, -1.963], [-1.923, 5.552, -1.963], [-1.923, -1.11, -1.963], [-3.846, 0.0, -1.178], [-5.77, 3.331, -1.178], [-1.923, 3.331, -1.178], [-3.846, 6.662, -1.178], [-5.77, -3.331, -1.178], [-7.693, 0.0, -1.178], [-1.923, 9.993, -1.178], [-3.846, 0.0, 1.178], [-5.77, 3.331, 1.178], [-1.923, 3.331, 1.178], [-3.846, 6.662, 1.178], [-5.77, -3.331, 1.178], [-7.693, 0.0, 1.178], [-1.923, 9.993, 1.178], [-1.923, 1.11, 1.963], [-3.846, 4.442, 1.963], [-7.693, -2.221, 1.963], [-1.923, 7.773, 1.963], [-3.846, -2.221, 1.963], [-5.77, 1.11, 1.963], [-7.693, 4.442, 1.963], [-1.923, 1.11, 4.318], [-3.846, 4.442, 4.318], [-7.693, -2.221, 4.318], [-1.923, 7.773, 4.318], [-3.846, -2.221, 4.318], [-5.77, 1.11, 4.318], [-7.693, 4.442, 4.318], [-7.693, -4.442, 5.104], [-1.923, 5.552, 5.104], [-5.77, -1.11, 5.104], [-7.693, 2.221, 5.104], [-1.923, -1.11, 5.104], [-3.846, 2.221, 5.104], [-5.77, 5.552, 5.104], [-7.713, -4.467, 7.448], [-3.844, 2.225, 7.451], [-1.938, -1.12, 7.454], [-5.783, -1.102, 7.46], [-1.919, 5.576, 7.467], [-5.751, 5.536, 7.474], [-7.702, 2.219, 7.485], [-5.782, -3.352, 8.178], [-1.92, 3.349, 8.208], [-3.85, 0.006, 8.211], [-1.958, 9.975, 8.259], [-5.76, 3.312, 8.275], [-7.688, 0.006, 8.293], [-3.846, 6.674, 8.274], [-5.828, -3.407, 10.509], [-1.908, 3.394, 10.545], [-3.887, 0.056, 10.558], [-1.992, 9.954, 10.632], [-5.73, 3.268, 10.654], [-7.636, 0.004, 10.674], [-3.859, 6.704, 10.648], [-3.974, -2.188, 11.309], [-7.684, -2.237, 11.477], [-1.978, 1.233, 11.43], [-3.813, 4.471, 11.447], [-7.71, 4.32, 11.407], [-1.867, 7.739, 11.548], [-5.729, 1.088, 11.627], [-2.061, -1.116, 13.038], [-5.458, -3.616, 13.381], [-2.937, 4.223, 13.716], [-3.406, 1.562, 13.643], [-8.822, 3.543, 13.734], [-7.89, -1.895, 13.906], [-5.876, 3.192, 13.819], [-4.562, 6.063, 14.079], [-5.312, -0.487, 14.604], [-1.592, 7.214, 14.636], [-1.006, 2.23, 14.878], [-2.365, -0.324, 15.991], [-6.816, 1.359, 16.118], [-2.875, 4.744, 16.276], [-6.038, -3.474, 16.184], [-4.981, 6.807, 16.762], [-8.656, 3.54, 16.719], [-3.984, 2.021, 16.902], [-7.833, -1.47, 17.143], [-4.906, -0.842, 17.733], [-1.017, 2.304, 17.942], [-5.924, 4.051, 18.16], [-2.009, 7.488, 17.723], [-3.023, 4.681, 19.229], [-6.845, 1.304, 19.002], [-2.058, -0.38, 18.914], [-5.859, -3.673, 19.053], [-4.899, 6.878, 20.282], [-8.79, 3.573, 19.721], [-3.938, 1.877, 20.186], [-7.923, -1.465, 20.338], [-0.988, 2.293, 21.331], [-4.958, -0.938, 21.011], [-1.984, 7.656, 21.16], [-6.024, 4.084, 21.204]]}, "structure_relaxed_in_r2scan": {"lattice_angstrom": [[-1.923, 9.993, 0.0], [-7.693, -6.662, 0.0], [2.863, 8.51, 37.964]], "species": ["Au", "Au", "Au", "Au", "Y", "Y", "Y", "Au", "Au", "Au", "Au", "Y", "Y", "Y", "Si", "Si", "Si", "Si", "Si", "Si", "Si", "Si", "Si", "Si", "Si", "Si", "Si", "Si", "Si", "Si", "Si", "Si", "Si", "Si", "Si", "Si", "Si", "Si", "Si", "Si", "Si", "Si", "Si", "Si", "Si", "Si", "Si", "Si", "Si", "Si", "Si", "Si", "Si", "Si", "Si", "Si", "Si", "Si", "Si", "Si", "Si", "Si", "Si", "Si", "Si", "Si", "Si", "Si", "Si", "Si", "Si", "Si", "Si", "Si", "Si", "Si", "Si", "Si", "Si", "Si", "Si", "Si", "Si", "Si", "Si", "Si", "Si", "Si", "Si", "Si", "Si", "Si", "Si", "Si", "Si", "Si", "Si", "Si", "Si", "Si", "Si", "Si", "Si", "Si", "Si", "Si", "Si", "Si", "Si", "Si", "Si", "Si", "Si", "Si", "Si", "Si", "Si", "Si", "Si", "Si", "Si", "Si", "Si", "Si", "Si", "Si", "Y", "Y", "Si", "Au", "Au", "Au", "Y", "Au", "Y", "Y", "Y", "Au", "Au", "Au", "Au", "Y", "Y", "Y", "Y", "Au", "Au", "Au", "Au", "Y", "Y", "Y", "Y", "Au", "Au", "Au", "Au", "Y", "Y", "Y", "Y"], "cartesian_positions_angstrom": [[-1.813, -0.609, -16.076], [-2.924, 4.617, -15.963], [-7.047, 1.026, -16.01], [-5.83, -3.735, -15.786], [-7.81, -1.622, -14.691], [-8.779, 3.137, -14.592], [-4.923, 6.973, -14.647], [-6.327, 4.543, -13.798], [-8.06, -4.351, -13.868], [-5.065, -1.19, -13.883], [-2.06, 6.98, -13.898], [-2.652, 0.573, -13.562], [-3.464, 4.177, -13.135], [-5.994, 1.514, -13.274], [-1.892, -1.226, -11.528], [-5.755, 5.566, -11.534], [-7.851, 2.333, -11.458], [-5.774, -1.115, -11.492], [-1.807, 5.677, -11.484], [-7.731, -4.464, -11.464], [-3.849, 2.138, -11.249], [-5.783, -3.347, -10.68], [-3.82, 6.612, -10.616], [-7.628, 0.091, -10.604], [-3.824, -0.127, -10.566], [-5.825, 3.365, -10.607], [-0.116, 0.022, -10.56], [-1.871, 3.38, -10.586], [-5.762, -3.334, -8.299], [-3.843, 6.654, -8.254], [-7.674, 0.017, -8.247], [-5.768, 3.326, -8.242], [-3.825, -0.01, -8.214], [-1.931, 9.989, -8.219], [-1.932, 3.359, -8.232], [-7.676, -2.214, -7.476], [-7.693, 4.446, -7.469], [-3.844, -2.237, -7.462], [-1.921, 7.765, -7.459], [-1.915, 1.126, -7.453], [-5.754, 1.11, -7.457], [-3.854, 4.448, -7.454], [-7.693, -2.221, -5.104], [-1.923, 7.773, -5.104], [-5.77, 1.11, -5.104], [-7.693, 4.442, -5.104], [-1.923, 1.11, -5.104], [-3.846, 4.442, -5.104], [-3.846, -2.221, -5.104], [-5.77, -1.11, -4.318], [-7.693, 2.221, -4.318], [-3.846, 2.221, -4.318], [-5.77, 5.552, -4.318], [-7.693, -4.442, -4.318], [-1.923, 5.552, -4.318], [-1.923, -1.11, -4.318], [-5.77, -1.11, -1.963], [-7.693, 2.221, -1.963], [-3.846, 2.221, -1.963], [-5.77, 5.552, -1.963], [-7.693, -4.442, -1.963], [-1.923, 5.552, -1.963], [-1.923, -1.11, -1.963], [-3.846, 0.0, -1.178], [-5.77, 3.331, -1.178], [-1.923, 3.331, -1.178], [-3.846, 6.662, -1.178], [-5.77, -3.331, -1.178], [-7.693, 0.0, -1.178], [-1.923, 9.993, -1.178], [-3.846, 0.0, 1.178], [-5.77, 3.331, 1.178], [-1.923, 3.331, 1.178], [-3.846, 6.662, 1.178], [-5.77, -3.331, 1.178], [-7.693, 0.0, 1.178], [-1.923, 9.993, 1.178], [-1.923, 1.11, 1.963], [-3.846, 4.442, 1.963], [-7.693, -2.221, 1.963], [-1.923, 7.773, 1.963], [-3.846, -2.221, 1.963], [-5.77, 1.11, 1.963], [-7.693, 4.442, 1.963], [-1.923, 1.11, 4.318], [-3.846, 4.442, 4.318], [-7.693, -2.221, 4.318], [-1.923, 7.773, 4.318], [-3.846, -2.221, 4.318], [-5.77, 1.11, 4.318], [-7.693, 4.442, 4.318], [-7.693, -4.442, 5.104], [-1.923, 5.552, 5.104], [-5.77, -1.11, 5.104], [-7.693, 2.221, 5.104], [-1.923, -1.11, 5.104], [-3.846, 2.221, 5.104], [-5.77, 5.552, 5.104], [-7.714, -4.46, 7.447], [-3.844, 2.232, 7.445], [-1.932, -1.114, 7.454], [-5.786, -1.094, 7.462], [-1.919, 5.578, 7.466], [-5.753, 5.54, 7.472], [-7.698, 2.226, 7.482], [-5.782, -3.347, 8.17], [-1.921, 3.35, 8.213], [-3.848, 0.014, 8.207], [-1.949, 9.984, 8.264], [-5.754, 3.319, 8.273], [-7.694, 0.016, 8.298], [-3.847, 6.674, 8.273], [-5.844, -3.394, 10.494], [-1.901, 3.391, 10.549], [-3.881, 0.074, 10.54], [-1.976, 9.967, 10.631], [-5.716, 3.266, 10.647], [-7.631, 0.012, 10.676], [-3.861, 6.701, 10.641], [-3.981, -2.176, 11.27], [-7.686, -2.225, 11.475], [-1.968, 1.233, 11.443], [-3.798, 4.48, 11.46], [-7.687, 4.33, 11.399], [-1.873, 7.747, 11.54], [-5.72, 1.078, 11.631], [-2.093, -1.128, 13.018], [-5.46, -3.608, 13.371], [-2.922, 4.217, 13.709], [-3.393, 1.548, 13.647], [-8.775, 3.574, 13.738], [-7.895, -1.914, 13.92], [-5.833, 3.175, 13.828], [-4.562, 6.054, 14.132], [-5.281, -0.487, 14.651], [-1.626, 7.243, 14.637], [-1.039, 2.221, 14.96], [-2.375, -0.35, 15.988], [-6.83, 1.376, 16.123], [-2.855, 4.714, 16.268], [-6.035, -3.464, 16.178], [-4.981, 6.788, 16.784], [-8.645, 3.561, 16.757], [-4.012, 1.998, 16.938], [-7.826, -1.455, 17.137], [-4.89, -0.872, 17.694], [-1.047, 2.362, 18.037], [-5.919, 4.067, 18.203], [-2.004, 7.525, 17.69], [-3.004, 4.671, 19.2], [-6.869, 1.311, 19.001], [-2.064, -0.38, 18.913], [-5.851, -3.676, 19.055], [-4.882, 6.867, 20.251], [-8.797, 3.543, 19.734], [-3.907, 1.894, 20.179], [-7.94, -1.537, 20.32], [-0.988, 2.249, 21.318], [-4.957, -0.94, 20.998], [-1.983, 7.626, 21.153], [-6.013, 4.1, 21.211]]}}], "notes_on_the_results": {"notes": ["the search could add or remove atoms at the chemical potentials given, as if from a reservoir, and the interface energy includes what that gained; had the two crystals been their only source, with pure elements left over, the same cells would give 0.69 J/m², or less if those elements reacted in turn"]}, "run_times": ["structure search with the learned potential PET-MAD, 2 runs (161 to 162 atoms): 908 to 1,059 s each on 16 vCPUs (AMD EPYC).", "r²SCAN relaxation in our DFT code, 2 runs (161 to 162 atoms): 105 to 123 s each on 16 vCPUs (AMD EPYC).", "r²SCAN single point in our DFT code (162 atoms): 1,609 s on 16 vCPUs (Intel Xeon).", "r²SCAN single point in our DFT code (161 atoms): 273 s on 16 vCPUs (Intel Xeon)."]}